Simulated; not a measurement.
{"formula": "BaHgSe2", "space_group": "Pmc2_1", "property": "the gap and the moments in a hybrid functional", "method": {"name": "a hybrid functional, starting from the crystal as relaxed in r²SCAN+rVV10", "program": "dft", "settings": {"hybrid": "r2SCANh"}, "run_in": "r²SCANh", "as_run": ["The DFT code calculated the crystal as relaxed in r²SCAN+rVV10, with no atom moved, in r²SCANh, which has 10% exact exchange at every range, with the rest of exchange and correlation from r²SCAN."], "in_general": "Bands and any moments are made self-consistent in the hybrid from the ground state's magnetic order, with atoms held and without spin–orbit coupling. The less a crystal screens, the more exact exchange it needs. In our tests against 125 nonmagnetic solids' measured gaps, HSE06 was mostly nearer where PBE0 gave under 5 eV, which averaged 0.5 too wide. PBE0 was nearer above. Beyond 6.5 eV both fell short. The DFT code gives the levels and the moments, and our own scripts find the band edges among them."}, "notes": ["The DFT code calculated the crystal as relaxed in r²SCAN+rVV10, with no atom moved, in r²SCANh, which has 10% exact exchange at every range, with the rest of exchange and correlation from r²SCAN."], "structure": {"cell": {"a": 4.374, "b": 14.906, "c": 7.608}, "sites": [["Ba", "2a", 0, 0.1012, 0], ["Ba", "2a", 0, 0.3916, 0.3201], ["Hg", "2b", 0.5, 0.1433, 0.5066], ["Hg", "2b", 0.5, 0.3515, 0.8395], ["Se", "2a", 0, 0.2263, 0.621], ["Se", "2b", 0.5, 0.0164, 0.2755], ["Se", "2b", 0.5, 0.2603, 0.1116], ["Se", "2b", 0.5, 0.4701, 0.6113]], "relaxed_in": "r²SCAN+rVV10", "starting_structure": "a measured one from the Crystallography Open Database"}, "values": {"band_gap_by_r²SCANh_in_eV": 1.62}, "notes_on_the_results": {"notes": ["Band gap (r²SCANh): 1.62 eV, indirect, from a point near k = (0.05, 0, 0) to the zone-boundary point k = (0, 0.5, 0). At their nearest, the two edges' k-points lie 0.22 Å⁻¹ apart. The least direct gap is 1.67 eV, at the zone-boundary point k = (0, 0.5, 0). r²SCAN+rVV10's own gap is 1.16 eV, and its least direct gap is 1.20 eV. Here k is in the reciprocal axes of the conventional cell."]}, "run_times": {"this_calculation": ["r²SCANh single point with band energies (16 atoms, 30 k-points, bands at 6 k-points): 67 s on 32 vCPUs (AMD EPYC)."]}}